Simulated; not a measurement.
{"formula": "Sr2Zn2As3", "space_group": "C2/m", "property": "point defect", "of": {"defect": "Te on As's site", "site": ["As", "4i", 0.3498, 0, 0.7059]}, "method": {"name": "r²SCAN supercell at one k-point, searched from several starting structures in PBEsol, corrected for its size, and set against HSE06's band edges", "program": "VASP 6.6.1, with our DFT code for the band edges and the permittivity, and pydefect 0.10.1 for the correction", "known_error": "Twenty donors' levels were 0.15 eV from measured ones on average, but the seven deeper than 0.1 eV were 0.4 off and the worst 1.4; formation energies were 0.5 eV off for Schottky and Frenkel pairs, nearly all in halides, and a like calculation of neutral oxygen vacancies was 0.8 eV off."}, "notes": ["Charges from +1 to −1 were calculated, in a supercell of 56 atoms whose images lie 10.4 Å apart. There, at one mean-value k-point, away from Γ, VASP relaxed twelve defect structures with PBEsol, and then, with r²SCAN, the best at each charge that the defect held. A relaxation stops, often at its first step in the second functional, once it is predicted to gain under 4 meV more in the first or 8 meV in the second, and that gain is counted. One that runs out of steps may have up to 50 meV left. The size correction (after Kumagai and Oba) uses a static permittivity of 16.5 to 18.8 by axis, from our DFT code's perturbation theory with r²SCAN. That functional gives this crystal a direct gap of only 0.40 eV, so the permittivity is a rough one, from a coarse k-mesh that avoids the points of high symmetry. Of three sites it is on the one that is lowest at a charge of +1, by 0.35 and 0.44 eV in PBEsol. Its other charges were started only there, and on another site its levels may differ.", "Only the nearest neighbours are listed, so longer bonds may be left out."], "caution": "Some of these results are doubtful; see the notes after them.", "values": {"host_band_gap_eV": 0.65, "stable_charges": [1, 0], "transition_levels": [{"charges": "+1/0", "above_valence_band_eV": 0.64, "below_conduction_band_eV": 0.01, "kind": "shallow donor"}], "formation_energy_with_fermi_level_at_valence_band_top_eV": {"+1": 1.03, "0": 1.67}, "formation_energy_with_fermi_level_in_mid_gap_eV": 1.35, "growth_for_these_energies": {"favours_the_defect": "most", "chemical_potentials_from_elements_at_0_K_eV": {"Te": -1.74, "As": -0.26}, "in_equilibrium_with": ["solid SrZn₂As₂ from the Materials Project", "solid SrTe from the Materials Project"]}}, "structure": {"cell": {"a": 16.28, "b": 4.28, "c": 11.967, "beta": 126.31}, "sites": [["Sr", "4i", 0.1069, 0, 0.4505], ["Sr", "4i", 0.2337, 0, 0.8369], ["Zn", "4i", 0.0879, 0, 0.1493], ["Zn", "4i", 0.4618, 0, 0.187], ["As", "4i", 0.109, 0, 0.9563], ["As", "4i", 0.3498, 0, 0.7059], ["As", "4i", 0.4252, 0, 0.3751]], "relaxed_in": "r²SCAN", "starting_structure": "a measured one from the Crystallography Open Database"}, "ground_state": {"method": "r²SCAN", "program": "our DFT code", "energy_above_hull_meV_per_atom": 0, "magnetic_order": "none"}, "notes_on_the_results": {"notes": ["Aligned by the mean electrostatic potential, HSE06's valence-band top lies 0.21 eV below r²SCAN's, and its conduction-band bottom 0.11 eV above r²SCAN's, whose gap is 0.33 eV with the supercell's settings. Unless it is said below, a deep level stays put while those edges move, so its depth changes by that edge's shift.", "The level (+1/0) is shallow: no deeper state of its electron was found by a search that began in PBEsol, and a hydrogen-like model with a calculated band mass of 0.23 free-electron masses binds it by roughly 0.01 eV.", "At a charge of +1, it has 3 Zn at 2.77 to 2.85 Å and 4 Sr at 3.18 to 3.36 Å, where As had 3 Zn at 2.53 to 2.56 Å and 4 Sr at 3.09 to 3.27 Å.", "At a charge of −1 the extra electrons spread widely from each of the search's usual starting structures that settled in PBEsol, whose conduction band lies too low. So four distorted starting structures were relaxed again at a k-point where that band lies 0.26 eV higher. None gave a settled structure with those electrons localised in the gap. A DX centre isn't ruled out.", "The remaining notes are on the crystal's structure and ground state.", "In r²SCAN, a gap as narrow as this crystal's is often half the real one, or less."]}, "run_times": {"this_property": ["Our DFT code, r²SCAN single point (14 atoms, 36 k-points): 15 s on 4 vCPUs (AMD EPYC).", "Our DFT code, HSE06 single point with band energies (14 atoms, 54 k-points, bands at 6 k-points): 5.1 min on 16 vCPUs (AMD EPYC).", "Our DFT code, r²SCAN single point with band energies (14 atoms, 81 k-points, bands at 4 k-points): 19 s on 4 vCPUs (AMD EPYC).", "Our DFT code, r²SCAN DFPT permittivity and Born charges with their ground state (14 atoms, 30 k-points): 3.9 min on 16 vCPUs (AMD EPYC).", "Our DFT code, r²SCAN DFPT Γ-point phonons with their ground state (14 atoms, 30 k-points): 14 min on 16 vCPUs (AMD EPYC).", "pydefect, finite-size charge corrections, 11 runs: 2 to 3 s each on 4 vCPUs (Intel Xeon), summing to 23 s.", "Its runs, timed or not, include those on the perfect crystal, and any on an element, but not those behind its hull of competing phases."]}}